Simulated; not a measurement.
{"formula": "Li13Si4", "space_group": "Pbam", "property": "relaxed structure and formation energy", "method": {"name": "r²SCAN", "program": "dft", "known_error": "On alloys and other crystals with few anions or none in our tests, it missed measured formation enthalpies by 0.05 eV per atom and volumes by 1.5% on average. Its competing phases and elements may have used one too. Put on one zero, their energies agreed within 0.13 meV per atom in nine of ten, but about one magnetic run in fifty ended in another state."}, "notes": ["A learned potential took the relaxation's first steps, and DFT finished it. No distortion of lower symmetry was looked for, except any that an order of spins or orbitals brings, so the crystal may be unstable against one.", "The hull is built from a list of measured and predicted phases of these elements, in the same method. Most of those were relaxed by a learned potential and then loosely by DFT, which in a few left the potential's cell as it was.", "The states at the Fermi level are averaged over about 0.1 eV.", "A label such as Li1 counts that element's sites, in the structure's order.", "The formation energy is relative to bcc Li and diamond Si.", "Our list of phases has no other structure of this formula, so none was compared."], "structure": {"cell": {"a": 7.918, "b": 15.099, "c": 4.436}, "sites": [["Li", "2a", 0, 0, 0], ["Li", "4g", 0.0963, 0.3041, 0], ["Li", "4g", 0.1506, 0.4726, 0], ["Li", "4g", 0.2291, 0.6517, 0], ["Li", "4h", 0.0924, 0.7446, 0.5], ["Li", "4h", 0.0943, 0.1069, 0.5], ["Li", "4h", 0.2418, 0.905, 0.5], ["Si", "4g", 0.0835, 0.8403, 0], ["Si", "4h", 0.0737, 0.5682, 0.5]], "relaxed_in": "r²SCAN", "before_relaxation": {"source": "a measured one from the Crystallography Open Database", "space_group": "Pbam", "cell": {"a": 7.99, "b": 15.21, "c": 4.43}, "sites": [["Li", "2a", 0, 0, 0], ["Li", "4g", 0.094, 0.305, 0], ["Li", "4g", 0.155, 0.474, 0], ["Li", "4g", 0.23, 0.655, 0], ["Li", "4h", 0.089, 0.745, 0.5], ["Li", "4h", 0.094, 0.105, 0.5], ["Li", "4h", 0.241, 0.904, 0.5], ["Si", "4g", 0.0835, 0.8399, 0], ["Si", "4h", 0.0737, 0.5679, 0.5]]}}, "values": {"formation_energy_eV_per_atom": -0.268, "energy_above_hull_meV_per_atom": 0, "cohesive_energy_eV_per_atom": 2.57, "band_gap_eV": 0.0, "states_at_fermi_level_per_eV_per_atom": 0.12, "unenhanced_sommerfeld_coefficient_mJ_per_K2_per_mol_of_atoms": 0.27, "density_g_per_cm3": 1.27, "volume_Å3_per_atom": 15.6, "magnetic_order": "none", "dimensions_of_bonding": 3, "is_polar": false, "nearest_neighbours_Å": {"Si–Si": 2.37, "Li–Si": 2.5, "Li–Li": 2.52}, "neighbours": {"Li1": "2 Si at 2.50 Å (180° apart) and 8 Li (2 at 2.80, 4 at 2.84 and 2 at 3.14 Å)", "Li2": "7 Li at 2.58 to 2.98 Å and 2 Si at 2.59 and 2.60 Å", "Li3": "6 Li at 2.52 to 2.80 Å and 5 Si (2 at 2.71, 1 at 2.90 and 2 at 2.91 Å)", "Li4": "8 Li at 2.66 to 3.14 Å and 4 Si (1 at 2.81, 2 at 2.83 and 1 at 3.07 Å)", "Li5": "3 Si (2 at 2.65 and 1 at 2.67 Å) and 7 Li (6 at 2.69 to 2.84 and 1 at 3.24 Å)", "Li6": "8 Li (6 at 2.67 to 2.84 and 2 at 3.24 to 3.27 Å) and 3 Si (1 at 2.69 and 2 at 2.75 Å)", "Li7": "9 Li at 2.59 to 3.27 Å and 4 Si (1 at 2.66, 2 at 2.73 and 1 at 2.86 Å)", "Si1": "12 Li at 2.50 to 3.07 Å [distorted anticuboctahedron]", "Si2": "1 Si at 2.37 Å and 10 Li at 2.66 to 2.91 Å [2 more Li at 3.23 Å]"}, "lowest_mixture_of_other_formulas": [{"formula": "Li15Si4", "space_group": "I-43d", "share_of_atoms": 0.671, "formation_energy_eV_per_atom": -0.249, "structure_is_from": "the Materials Project"}, {"formula": "Li5Si2", "space_group": "R-3m", "share_of_atoms": 0.329, "formation_energy_eV_per_atom": -0.284, "structure_is_by_analogy": true}], "energy_above_that_mixture_meV_per_atom": -8}, "measured": ["Measured at an unlisted temperature: a = 7.990 Å, b = 15.210 Å and c = 4.430 Å (Zeitschrift für Naturforschung B 30, 10, 1975; COD 7222952). The relaxed volume is 1.5% smaller. In the measured cell, the relaxed fractional coordinates put every atom within 0.06 Å of its measured place.", "The measured enthalpy of formation is −0.254 eV per atom, at 298 K, from hydrogen sorption equilibria, taken here to be of the form with space group Pbam (Taubert, thesis, 2017).", "The measured standard entropy is 22.39 J/(K·mol of atoms), at 298 K (quoted by Taubert, thesis, 2017).", "A measured enthalpy of formation is usually for about 298 K, and from the elements in their standard states. It includes zero-point motion and the heat that the compound and its elements take up from 0 K, which a calculated formation energy leaves out.", "Measured: density 1.24 g/cm³.", "Measured: formation enthalpy -416.5 kJ/mol (powder, 298 K).", "Measured: formation enthalpy -417 kJ/mol (at 298 K, from hydrogen sorption equilibria).", "Measured: volume 15.83 Å³/atom (diffraction)."], "notes_on_the_results": {"notes": ["The relaxed crystal is itself among the listed phases, one from the Materials Project, and the Materials Project or the COD lists a sample in its space group.", "No moments survive from a start with parallel spins."]}, "run_times": {"relaxation_and_ground_state": ["r²SCAN single point, 4 runs (34 atoms): from 6 s (64 k-points, light settings) to 14 s (64 k-points, spin-polarised, light settings) on 16 vCPUs (AMD EPYC), summing to 45 s.", "r²SCAN relaxation (34 atoms, 80 k-points, 5 steps): 17 s on 16 vCPUs (AMD EPYC).", "r²SCAN single point with band energies (34 atoms, 84 k-points, bands at 114 k-points): 21 s on 16 vCPUs (AMD EPYC).", "Together these used 22 vCPU-minutes."]}}